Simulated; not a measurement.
{"formula": "C12H12O2S", "space_group": "P1", "property": "spin–orbit splittings at the band edges", "method": {"name": "r²SCAN with spin–orbit coupling", "program": "dft", "known_error": "In our tests on 11 semiconductors with no atom heavier than tellurium, r²SCAN's split-off energies were typically 5% under the measured ones (in Carrier and Wei, arXiv:cond-mat/0403409), while its gaps are usually too narrow, and its spin splittings have had only one test against measurement (Sakano et al., arXiv:1205.3005)."}, "notes": ["The bands, and so the gap, were made self-consistent with spin–orbit coupling, with no atom moved.", "Coordinates of k are in the reciprocal axes of the conventional cell.", "The remaining notes are on the crystal's structure and ground state.", "In a crystal of molecules, the gap in r²SCAN+rVV10 was typically 35 to 45% narrower than by G₀W₀ in our tests."], "values": {"r²SCAN_gap_without_the_coupling_eV": 2.39, "r²SCAN_gap_with_the_coupling_eV": 2.39, "valence_top_at": "near k = (0, 0.5, 0.08)", "conduction_bottom_at": "zone-boundary point k = (0, 0, 0.5)", "valence_spin_splitting_meV": 1, "valence_spin_splitting_coefficient_α_eV_Å": "under 0.05", "conduction_spin_splitting_meV": 0, "conduction_spin_splitting_coefficient_α_eV_Å": "under 0.05"}, "structure": {"cell": {"a": 6.606, "b": 7.432, "c": 11.516, "alpha": 73.72, "beta": 79.9, "gamma": 74.74}, "sites": [["C", "1a", 0, 0, 0], ["C", "1a", -0.0188, 0.7183, 0.5223], ["C", "1a", 0.0613, 0.836, 0.4022], ["C", "1a", 0.1232, 0.6146, -0.0114], ["C", "1a", 0.1186, 0.6167, 0.6176], ["C", "1a", 0.2175, 0.7159, 0.326], ["C", "1a", 0.2346, 0.5192, 0.3479], ["C", "1a", 0.3325, 0.033, 0.7088], ["C", "1a", 0.3506, 0.8033, 0.2298], ["C", "1a", 0.3874, 0.4076, 0.2817], ["C", "1a", 0.4351, 0.0916, 0.1022], ["C", "1a", 0.4548, 0.1533, 0.6127], ["C", "1a", 0.5064, 0.6922, 0.1639], ["C", "1a", 0.5254, 0.494, 0.1915], ["C", "1a", 0.6591, 0.1288, 0.6249], ["C", "1a", 0.652, 0.8203, 0.4352], ["C", "1a", 0.7423, 0.2581, 0.8296], ["C", "1a", 0.7409, 0.9851, 0.7364], ["C", "1a", 0.7777, 0.709, 0.5371], ["C", "1a", 0.8105, 0.324, 0.9148], ["C", "1a", 0.8044, 0.0655, 0.8269], ["C", "1a", 0.7984, 0.2296, 0.5321], ["C", "1a", 0.9389, 0.1944, 0.9993], ["C", "1a", 0.9335, 0.9363, 0.9138], ["H", "1a", 0.0458, 0.5927, 0.0822], ["H", "1a", 0.0416, 0.5315, 0.7007], ["H", "1a", 0.0958, 0.9004, 0.0682], ["H", "1a", 0.1318, 0.9453, 0.4156], ["H", "1a", 0.1597, 0.4818, 0.9592], ["H", "1a", 0.1277, 0.4503, 0.4185], ["H", "1a", 0.2684, 0.6613, 0.9844], ["H", "1a", 0.2124, 0.121, 0.7612], ["H", "1a", 0.2491, 0.9577, 0.6707], ["H", "1a", 0.3769, 0.2447, 0.0954], ["H", "1a", 0.3984, 0.2541, 0.3017], ["H", "1a", 0.3796, 0.2549, 0.5362], ["H", "1a", 0.4112, 0.0567, 0.0202], ["H", "1a", 0.5054, 0.9121, 0.466], ["H", "1a", 0.6029, 0.0509, 0.1139], ["H", "1a", 0.6109, 0.7589, 0.0909], ["H", "1a", 0.6473, 0.4078, 0.1408], ["H", "1a", 0.6058, 0.7242, 0.3929], ["H", "1a", 0.6386, 0.3579, 0.7646], ["H", "1a", 0.7036, 0.6262, 0.6189], ["H", "1a", 0.7211, 0.3354, 0.4549], ["H", "1a", 0.7619, 0.4753, 0.9147], ["H", "1a", 0.8761, 0.8776, 0.7105], ["H", "1a", 0.9898, 0.2413, 0.0682], ["O", "1a", 0.3032, 0.6229, 0.6109], ["O", "1a", 0.3157, 0.9979, 0.2069], ["O", "1a", 0.9856, 0.7502, 0.9059], ["O", "1a", 0.988, 0.2011, 0.5371], ["S", "1a", 0.5253, 0.8585, 0.8038], ["S", "1a", 0.8185, 0.968, 0.3289]], "relaxed_in": "r²SCAN+rVV10", "starting_structure": "a measured one from the Crystallography Open Database"}, "ground_state": {"method": "r²SCAN+rVV10", "program": "dft", "energy_above_hull_meV_per_atom": 217, "magnetic_order": "none"}, "notes_on_the_results": {"notes": ["Without the coupling, neither edge is a threefold level that lies clear of the other bands, so no split-off energy is given.", "Spins at the valence edge: the band's two branches lie within 1 meV of each other. Near the zone-boundary point k = (0, 0.5, 0) they have no splitting that is linear in k, or one with a coefficient under 0.05 eV Å. The fit gives about 0.013, which is too small to be resolved here.", "Spins at the conduction edge: the band's two branches lie within 1 meV of each other. Near the zone-boundary point k = (0, 0, 0.5) they have no splitting that is linear in k, or one with a coefficient under 0.05 eV Å.", "The remaining notes are on the crystal's structure and ground state.", "Its volume ends 9% smaller than in the measured structure from which it began. The calculation leaves out thermal and zero-point expansion."]}, "run_times": {"this_property": ["r²SCAN single point, 2 runs (54 atoms): 9 s (18 k-points) and 23 s (90 k-points) on 16 vCPUs (AMD EPYC).", "r²SCAN single point with band energies, 2 runs (54 atoms, 18 k-points): 38 s (bands at 59 k-points) and 75 s (bands at 105 k-points) on 16 vCPUs (Intel Xeon).", "r²SCAN+SOC single point with band energies (54 atoms, 18 k-points, with a search for the band edges over many further k-points): 3.8 min on 16 vCPUs (Intel Xeon).", "Together these used 99 vCPU-minutes."]}}